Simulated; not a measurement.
{"formula": "CsMo3Se3", "space_group": "P6_3/m", "property": "optical response and colour of a metal", "method": {"name": "r²SCAN+rVV10", "program": "dft", "known_error": "In our tests on 21 metals, its reflectance near 633 nm missed the measured one by 4 percentage points in the median, but by 19 to 28 in copper, TiN and AuAl₂, and in an earlier test by 38 in VN."}, "notes": ["The spectrum is that of independent particles, without local fields or spin–orbit coupling. The free electrons' damping isn't calculated, but taken as 0.1 eV. The transitions between bands are smeared by 0.1 eV, and their lifetimes, which would smooth peaks and dips, are left out.", "A reflectance is a flat surface's at normal incidence, and the colour is that of its mirror reflection in daylight. They and ε are means over polarisations. The film is free-standing and has that mean ε, and the sunlight is AM1.5G. The sphere is far smaller than the wavelength, and a value for a range is a mean over photon energy. The dip is the lowest clear local minimum from 390 to 750 nm, and its place is only rough.", "The lowest plasmon is taken as the first energy at which ε₁ rises through zero with an ε₂ under 2, or under 5 if that zero is sharp. The strongest peak of energy loss can lie far higher."], "caution": "Some of these results are doubtful; see the notes after them.", "structure": {"cell": {"a": 9.565, "c": 4.482}, "sites": [["Cs", "2c", "1/3", "2/3", 0.25], ["Mo", "6h", 0.0244, 0.1698, 0.25], ["Se", "6h", 0.3395, 0.2891, 0.25]], "relaxed_in": "r²SCAN+rVV10", "starting_structure": "a calculated one from the Materials Project"}, "values": {"unscreened_plasma_energy_of_free_electrons_eV": 1.67, "least_unscreened_plasma_energy_over_polarisations_eV": 0.01, "polarisation_of_plasmon_and_onset": "along c", "lowest_plasmon_eV": 0.79, "interband_onset_eV": 1.96, "width_of_clear_window_above_plasmon_eV": 1.17, "reflectance_percent": {"450 nm": 40, "550 nm": 37, "633 nm": 33, "650 nm": 32}, "permittivity_at_633_nm": {"ε1": 14, "ε2": 2.3}, "dip_in_reflectance": {"wavelength_nm": 400, "reflectance_percent": 37}, "interband_ε2": {"0.5 eV": 0.0, "0.75 eV": 0.0, "1 eV": 0.0, "1.25 eV": 0.05, "1.5 eV": 2.9, "2 eV": 2.4, "3 eV": 13, "5 eV": 9.5}, "colour_CIELAB": {"L*": 67, "a*": -1, "b*": -5, "C*": 5}, "sunlight_absorbed_by_an_opaque_piece_percent": 66, "daylight_through_a_10_nm_film_percent": 41, "width_of_hyperbolic_range_eV": 0.43, "absorption_of_a_small_sphere_in_water_um2_per_um3": {"400 to 700 nm": 5.6, "700 to 1350 nm": 1.0}, "mean_interband_ε2_from_800_to_2500_nm": 0.39}, "ground_state": {"method": "r²SCAN+rVV10", "program": "dft", "energy_above_hull_meV_per_atom": 0, "magnetic_order": "none"}, "notes_on_the_results": {"notes": ["The free electrons' plasma energy is 1.67 eV (0.0 across c and 2.9 along c). The plasmon is given for light polarised along c, where the crystal conducts best. With the transitions between bands, the lowest plasmon lies at 0.79 eV, where that polarisation's ε₁ rises through zero and ε₂, with the free electrons' part, is 1.7. By axis, the lowest plasmons are: 7.25 eV (a zero at 4.32 eV is too damped) across c and 0.79 eV along c.", "Up to 8 eV, the mean ε₂ of the transitions between bands has local peaks of 3.6 at 1.6 eV, 16 at 2.9 eV, 15 at 4.1 eV and 14 at 5.2 eV. For light polarised along c, the ε₂ of the transitions between bands first reaches 1 at 1.96 eV. It stays under 1 from the plasmon up to 1.96 eV, which is a clear window of 1.17 eV.", "At 633 nm, by axis, ε is 10 + 2.9i across c and 21 + 1.1i along c. Depending on the polarisation, it reflects 29% across c and 41% along c, a contrast of 12 points.", "Between 0.5 and 5 eV, a small sphere of it in water absorbs with its most prominent peak at 4.57 eV, where its cross-section for each volume is 45 μm² per μm³ and ε is −0.05 + 7.9i for the polarisation that absorbs most. The sphere's plasmon needs ε₁ near −3.5 and a small ε₂.", "From 0.3 eV, the lowest energy that is looked at, to 0.73 eV the crystal is hyperbolic: ε₁ is negative for one polarisation and positive for another, and in both larger in size than ε₂. The loss matters least at 0.46 eV, where ε is 10 + 0.00i across c and −25 + 8.2i along c. Its upper end is set by the negative ε₁, and just beyond it ε is −1.8 + 2.0i along c.", "Its free electrons move almost only along one direction. Such a metal often opens a gap by a Peierls distortion, which needs a larger cell or less symmetry than the relaxation allows.", "The remaining notes are on the crystal's structure and ground state.", "The ground state's bands, in r²SCAN+rVV10, touch or overlap only slightly, and that functional can close a real gap."]}, "run_times": {"this_property": ["r²SCAN+rVV10 single point with independent-particle optics (14 atoms, 128 k-points, 128 empty bands): 47 min on 16 vCPUs (AMD EPYC)."]}}